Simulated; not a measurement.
{"formula": "Ca2MnO4", "space_group": "I4/mmm", "property": "orbital make-up of the electronic states", "method": {"name": "r²SCAN+U (U = 1.7 eV on Mn), with Löwdin's projections of the states", "program": "our DFT code", "known_error": "In our tests on eleven compounds of Cr to Ni, VASP's U, which acts on other orbitals than our DFT code's, gave the d states 1 to 9 points more of the valence edge, in one made the lowest empty state another band's, and moved the d states' centre up by up to 0.4 eV and the anion's p down by up to 0.6 in the five where those were compared, while another choice of orbitals often changes a share by 10 to 60% of itself."}, "notes": ["Our DFT code projects the states on free atoms' orbitals, made orthogonal by Löwdin's method, and our own script averages over energy, so counts and shares are approximate.", "A shell's centre is the mean energy of the middle 80% of its filled states, over all its element's atoms, and its marks are the means around their 10% and 90% points. Its count includes its share of the bonds, so a formally empty shell has one too.", "What a shell has below the lowest energy that is counted, as in the 2s bands of N, O and F, is left out, so its count can be short.", "Energies are from the valence-band top, and states are counted down to −12 eV. A shell may have gaps between its marks, so its centre is a mean and needn't be a level. Weight in a distant band can pull a mark far out, and the centre too.", "The U lowers the filled states of the shell that it acts on and raises the empty ones, so these figures depend on its size.", "The shares of the highest filled and the lowest empty state are means over any states that are degenerate with them. Those within 0.3 eV can differ, since a flatter band nearby can outweigh that state.", "The rest of the states lies in shells that aren't named, such as most elements' outer s, or in no orbital, as between the atoms. Most metals' empty p shells aren't projected on, so their neighbours' counts and shares take in part of that weight.", "The empty d shell of Ca is projected on for the shares, and not for the counts.", "The d shell of Ca is wide enough to take in part of the neighbours' states, so its weight in the filled states can be too high.", "The remaining notes are on the crystal's structure and ground state.", "A real form can lie above another if it is made at high pressure or temperature. DFT can also misrank two forms, as r²SCAN puts rutile above anatase, and hcp Co above bcc.", "In our tests on oxides, the gap in r²SCAN with a U missed measured ones by 0.5 eV on average, and was about as often too wide as too narrow.", "r²SCAN+U can choose the wrong magnetic order, or give one to a crystal that really has none."], "caution": "The crystal's structure or ground state is in some doubt; see the notes after the results.", "values": {"filled_shells": {"Mn 3d": {"electrons_per_atom": 4.8, "centre_eV": -4.08, "lower_mark_eV": -5.8, "upper_mark_eV": -1.0}, "O 2p": {"electrons_per_atom": 5.2, "centre_eV": -2.17, "lower_mark_eV": -5.1, "upper_mark_eV": -0.4}}, "shares_within_0.3_eV_of_the_valence_band_top_percent": {"O 2p": 91, "Mn 3d": 5, "Ca 3d": 3, "the rest": 1}, "shares_within_0.3_eV_of_the_conduction_band_bottom_percent": {"Mn 3d": 80, "O 2p": 9, "Ca 3d": 1, "the rest": 10}, "shares_of_the_highest_filled_state_percent": {"O 2p": 96, "Mn 3d": 2, "Ca 3d": 1, "the rest": 1}, "shares_of_the_lowest_empty_state_percent": {"Mn 3d": 85, "O 2p": 3, "Ca 3d": 1, "the rest": 10}}, "structure": {"cell": {"a": 3.692, "c": 11.815}, "sites": [["Ca", "4e", 0, 0, 0.3547], ["Mn", "2a", 0, 0, 0], ["O", "4c", 0, 0.5, 0], ["O", "4e", 0, 0, 0.1628]], "relaxed_in": "r²SCAN+U (U = 1.7 eV on Mn)", "starting_structure": "a calculated one from the Materials Project"}, "ground_state": {"method": "r²SCAN+U", "program": "our DFT code", "energy_above_hull_meV_per_atom": 7, "magnetic_order": "antiferromagnetic"}, "notes_on_the_results": {"notes": ["The remaining notes are on the crystal's structure and ground state.", "The crystal lies 7 meV per atom above another structure of this formula, one from the Materials Project in space group I4_1/acd."]}, "run_times": {"this_property": ["Our DFT code, r²SCAN+U single point with density of states, 2 runs (14 atoms, 180 k-points, 1,584-point k-mesh for the density of states, spin-polarised): 13 to 14 s each on 16 vCPUs (AMD EPYC).", "Of these, the runs added for the analysis of the shells used 3.5 vCPU-minutes.", "Of these, the runs added for the analysis of the band edges used 3.7 vCPU-minutes."]}}